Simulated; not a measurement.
{"formula": "Li2HfF6", "space_group": "P-31m", "property": "relaxed structure and formation energy", "method": {"name": "r²SCAN", "program": "dft", "known_error": "On oxides and halides in our tests, it missed measured formation enthalpies by 0.07 eV per atom and volumes by 1% on average. Its competing phases and elements may have used one too. Put on one zero, their energies agreed within 0.13 meV per atom in nine of ten, but about one magnetic run in fifty ended in another state."}, "notes": ["A learned potential took the relaxation's first steps, and DFT finished it. No distortion of lower symmetry was looked for, except any that an order of spins or orbitals brings, so the crystal may be unstable against one.", "The values with spin–orbit coupling rest on a further run, with no atom moved. All the others leave it out.", "The hull is built from a list of measured and predicted phases of these elements, in the same method. Most of those were relaxed by a learned potential and then loosely by DFT, which in a few left the potential's cell as it was.", "In our tests the cohesive energies of 22 transition metals missed by 0.4 eV per atom on average, and a compound carries its elements' errors in proportion.", "The formation energy is relative to bcc Li, hcp Hf and F₂ molecules.", "The gap of a halide in r²SCAN is typically 25 to 35% too narrow, by our tests."], "structure": {"cell": {"a": 4.942, "c": 4.62}, "sites": [["Li", "2c", "1/3", "2/3", 0], ["Hf", "1b", 0, 0, 0.5], ["F", "6k", 0.3293, 0, 0.2442]], "relaxed_in": "r²SCAN", "before_relaxation": {"source": "a measured one from the Crystallography Open Database", "space_group": "P-31m", "cell": {"a": 4.975, "c": 4.645}, "sites": [["Li", "2c", "1/3", "2/3", 0], ["Hf", "1b", 0, 0, 0.5], ["F", "6k", 0.3278, 0, 0.2446]]}}, "values": {"formation_energy_eV_per_atom": -3.712, "energy_above_hull_meV_per_atom": 0, "cohesive_energy_eV_per_atom": 5.36, "band_gap_eV": 8.3, "gap_is_direct": false, "least_direct_gap_eV": 8.41, "density_g_per_cm3": 5.21, "volume_Å3_per_atom": 10.85, "magnetic_order": "none", "formation_energy_with_spin_orbit_eV_per_atom": -3.71, "band_gap_with_spin_orbit_eV": 8.22, "least_direct_gap_with_spin_orbit_eV": 8.34, "dimensions_of_bonding": 3, "is_polar": false, "nearest_neighbours_Å": {"Li–F": 2.0, "Hf–F": 2.01}, "neighbours": {"Li": "6 F at 2.00 Å [LiF₆ octahedron]", "Hf": "6 F at 2.01 Å [HfF₆ octahedron]", "F": "2 Li at 2.00 Å and 1 Hf at 2.01 Å"}, "shortest_distances_of_other_pairs_Å": {"Li–Li": 2.85, "Li–Hf": 3.67}, "lowest_mixture_of_other_formulas": [{"formula": "Li4HfF8", "space_group": "Pnma", "share_of_atoms": 0.722, "formation_energy_eV_per_atom": -3.551, "structure_is_by_analogy": true}, {"formula": "HfF4", "space_group": "P4_2/m", "share_of_atoms": 0.278, "formation_energy_eV_per_atom": -4.076, "structure_is_by_analogy": true}], "energy_above_that_mixture_meV_per_atom": -15}, "measured": ["Measured at an unlisted temperature: a = 4.975 Å and c = 4.645 Å (Underwood et al., Inorganic Chemistry, 2012; COD 4331655). The relaxed volume is 1.9% smaller. In the measured cell, the relaxed fractional coordinates put every atom within 0.01 Å of its measured place.", "Measured: volume 11.06 Å³/atom (293 K, diffraction)."], "notes_on_the_results": {"notes": ["Through its 6 F, Li shares edges with 3 Li, and corners with 6 Hf. Through its 6 F, Hf shares corners with 12 Li.", "The HfF₄ in the mixture lies 6 meV per atom below a measured form, which is in space group C2/c (COD 1539700).", "Learned potentials relaxed some other structures of this formula and put them higher, and DFT didn't calculate them, so one may still be lower. The nearest are in space groups P4_2/mnm and C2/c, and are estimated to lie about 20 and 75 meV per atom higher.", "The relaxed crystal is itself among the listed phases, and the Materials Project or the COD lists a sample in its space group.", "No moments survive from a start with parallel spins.", "The band gap is indirect, from Γ to M. The least direct gap lies at a point near k = (0.44, 0, 0). Here k is in the reciprocal axes of the conventional cell."]}, "run_times": {"relaxation_and_ground_state": ["r²SCAN single point, 3 runs (9 atoms): from 6 s (80 k-points) to 9 s (8×8×8 k-mesh) on 4 vCPUs (AMD EPYC), summing to 22 s.", "r²SCAN relaxation (9 atoms, 5×5×5 k-mesh, 5 steps): 6 s on 4 vCPUs (Intel Xeon).", "r²SCAN single point with band energies, 2 runs (9 atoms, 5×5×5 k-mesh): 7 s (bands at 34 k-points) and 9 s (bands at 106 k-points) on 4 vCPUs (AMD EPYC).", "r²SCAN+SOC single point with band energies (9 atoms, 80 k-points, bands at 10 k-points): 9 s on 4 vCPUs (AMD EPYC).", "Together these used 3.5 vCPU-minutes."]}}